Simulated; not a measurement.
{"material": "amorphous SiO₂/largely crystalline HfO₂ with an oxide layer of 50% Be and 50% La, at 3.6×10¹⁴ cations/cm²", "family": "thinner and thicker dipole layers between amorphous silica and largely crystalline hafnia", "design": {"dopant": "La", "codopant": "Be", "share": 50, "cations": 4}, "added_cations_1e14_per_cm2": {"Be": 1.81, "La": 1.81}, "method": "Learned potentials made this structure. NEP89 quenched the two films, and PET-MAD relaxed them, and then, with every mass set to 25 u, melted the middle of the stack at 5000 K, held it at 3200 K for 4.5 ps, cooled it to 1400 K in 9 ps and then to 100 K, and relaxed it. r²SCAN at 500 eV (PAW, Γ point, dipole correction) then relaxed it for up to 12 steps, towards 0.12 eV/Å. Atoms tagged 0 stayed where the potentials put them, and those tagged 2 moved as one body. The undoped stacks' and crystalline oxides' values were calculated beforehand in the DFT code, with the same PAW files. A threshold shift is the vacuum step of a blank, which is the same stack with a layer of HfO₂, less this stack's. The blank's layer has as many cations as this one. What HSE06 adds to the blank is taken from a blank with eight. No cell was tested for whether bonds still join the silica to the hafnia.", "check_against_measurements": "At this dose the method failed its check. With La, Al and Y, mean shifts from the blank were 0.165 V off, where predicting no shift gives 0.166, though the three came out in the measured order. From the stack with no layer, which wasn't the check's zero, they were 0.05 V off. The measured values were interpolated or scaled from other doses, and the other elements and quantities are unchecked at this one. No measured shift was compared for Be. Measured with La alone, in other stacks: −55 mV for each 10¹⁴/cm² (Suarez-Segovia et al., IEEE Electron Device Letters), and −0.35 V from a cap of unknown dose (Sato et al., VLSI Symposium 2008).", "limits": "There is no silicon channel, gate metal or fixed charge, and the layer was put at the interface by hand. The potentials have no explicit long-range electrostatics. PET-MAD's energies favour large dipoles more than r²SCAN's do, so it probably exaggerates differences between layers. The slab's free faces can set its gap. The melt's height is fixed by an assumed volume for each oxide, which the added thickness mostly repeats.", "note": "This is one small glass. Its step scatters from glass to glass by 0.6 to 1.2 V, depending on the layer, so only the mean of many is a prediction. A state's shares are as the DFT code divides it among the atoms, and another division would give other shares.", "zero_of_the_shifts": "The blank only adds HfO₂ to HfO₂, which should shift nothing, yet its vacuum step lies 0.21 ± 0.05 V from that of the stack with no layer, for an unknown cause. So the zero of these shifts is unsure by about that much, and those from the blank were mostly more negative than the measured ones.", "threshold_shift_of_all_cells_V": {"mean": -0.301, "standard_error": 0.077, "cells": 127, "mean_from_the_stack_with_no_layer": -0.089}, "r2SCAN": {"vacuum_step_hafnia_less_silica_eV": -1.188, "slab_gap_eV": 4.21, "highest_filled_state_shares": {"O": 0.95, "Si": 0.03, "Hf": 0.0, "Be": 0.0, "La": 0.02}, "lowest_empty_state_shares": {"O": 0.39, "Si": 0.0, "Hf": 0.61, "Be": 0.0, "La": 0.0}, "threshold_shift_V": -0.697, "largest_force_left_eV_per_angstrom": 0.056, "dopants": {"Be": {"effective_coordination_number": 3.19, "oxygen_bond_angstrom": 1.593, "share_of_its_oxygens_on_Si": 0.43, "share_of_its_oxygens_on_Hf": 0.86}, "La": {"effective_coordination_number": 5.1, "oxygen_bond_angstrom": 2.391, "share_of_its_oxygens_on_Si": 0.45, "share_of_its_oxygens_on_Hf": 0.64}}, "Si_O_Si_bridges": 40, "oxygens_on_one_Si": 15, "O_O_bonds": 0}, "structure_from_the_learned_potentials": {"cell_angstrom": [10.5, 10.5, 28.0], "elements": "O O Si O Si Si Si O O O O Si O O O O O O O Si O Si O Si O Si Si O O Si O Si O O O O O Si O O Si O Si Si O O Si O O O O Si Si O O O Si O Si O O O O O O O O Si O Si Si O Hf O O Hf O Hf O O Hf O Hf O O O O O Hf Hf O O Hf O O O O Hf O O Hf O O O O O O O Hf Hf O O O O Hf O Hf O Hf Hf O O Hf Hf Hf O O Hf O O Hf O Hf O O O O Hf O Hf O O O O Be O O La O Be La O O", "tags": "011100011011011010010101011011011011110001000101111110110001100010011101221111111222212112211211212112111122122121222221122211212222211122112121111111111", "positions_angstrom": [[1.367, 3.552, 9.112], [2.352, 5.296, 11.213], [6.874, 4.907, 9.561], [6.613, 1.309, 16.712], [2.68, 0.043, 7.317], [1.785, 3.06, 7.616], [7.221, 2.867, 6.001], [4.616, 0.498, 15.501], [8.992, 9.464, 10.99], [1.906, 1.447, 7.549], [6.671, 8.088, 11.148], [5.295, 7.211, 11.274], [5.672, 4.278, 8.704], [0.629, 0.415, 13.875], [4.52, 6.504, 12.506], [3.459, 10.0, 8.663], [3.463, 4.189, 13.283], [0.466, 3.497, 6.691], [2.461, 7.602, 8.643], [1.298, 2.929, 16.025], [6.526, 1.433, 5.6], [3.102, 5.64, 12.66], [8.234, 2.994, 7.353], [7.431, 9.499, 10.667], [9.153, 5.465, 6.623], [6.596, 4.522, 12.002], [7.093, 10.44, 13.262], [6.089, 9.77, 6.834], [6.652, 1.29, 14.011], [5.788, 1.686, 15.314], [8.081, 5.749, 8.942], [10.439, 8.712, 10.85], [0.739, 3.272, 11.765], [5.876, 3.805, 6.214], [2.856, 9.517, 14.074], [10.128, 7.173, 11.086], [5.892, 5.757, 10.654], [1.886, 3.761, 10.715], [10.291, 7.312, 7.936], [7.688, 7.738, 7.412], [4.943, 3.433, 7.525], [9.144, 0.725, 15.762], [8.811, 6.591, 7.744], [9.366, 3.856, 6.471], [3.839, 0.305, 6.17], [4.046, 8.131, 10.738], [5.399, 0.698, 6.566], [3.231, 2.869, 11.01], [9.481, 2.324, 13.58], [7.51, 3.997, 10.738], [2.297, 6.429, 13.794], [0.127, 3.449, 13.284], [9.619, 0.848, 14.232], [5.242, 8.067, 8.624], [5.56, 3.337, 12.23], [1.254, 3.301, 14.464], [3.756, 8.474, 9.195], [8.5, 3.417, 5.082], [6.584, 8.789, 8.001], [3.826, 1.481, 13.213], [9.994, 4.89, 13.446], [1.533, 9.385, 7.021], [3.312, 3.668, 7.314], [7.314, 9.8, 9.05], [6.486, 9.09, 13.928], [0.505, 9.265, 9.414], [5.182, 1.82, 7.756], [1.277, 9.483, 13.582], [6.76, 0.081, 11.67], [4.002, 2.871, 12.479], [1.046, 8.33, 8.2], [0.993, 9.182, 12.017], [8.385, 9.632, 21.384], [4.887, 0.567, 22.911], [7.048, 4.09, 17.109], [1.482, 0.03, 17.616], [1.457, 9.353, 19.307], [6.45, 7.836, 15.472], [8.306, 9.395, 19.222], [2.934, 9.062, 17.061], [10.132, 3.044, 18.757], [10.133, 5.499, 21.103], [1.381, 4.38, 21.388], [3.135, 0.244, 21.1], [3.134, 5.491, 21.093], [1.346, 6.864, 19.254], [10.135, 0.249, 21.092], [2.613, 3.52, 16.857], [2.588, 7.64, 15.365], [6.635, 6.967, 22.485], [1.383, 0.566, 22.912], [0.726, 8.328, 14.601], [4.968, 0.104, 17.611], [1.381, 3.008, 22.862], [1.391, 1.325, 16.142], [10.461, 3.472, 16.828], [4.88, 3.009, 22.866], [8.298, 5.674, 17.197], [3.133, 2.965, 20.906], [4.586, 7.176, 15.35], [6.782, 2.855, 18.677], [8.382, 5.819, 22.918], [6.425, 6.583, 17.167], [8.581, 1.68, 18.529], [1.37, 4.254, 19.16], [5.738, 1.208, 18.981], [10.134, 8.222, 20.905], [6.634, 8.22, 20.902], [6.402, 7.813, 18.841], [10.135, 6.969, 22.49], [4.884, 5.818, 22.907], [4.705, 6.722, 18.969], [10.135, 2.973, 20.904], [8.448, 4.175, 19.245], [3.135, 6.964, 22.481], [3.134, 8.217, 20.897], [10.136, 1.716, 22.486], [6.636, 0.248, 21.094], [6.635, 1.714, 22.49], [2.913, 2.843, 18.793], [5.212, 3.147, 15.342], [8.386, 0.566, 22.912], [1.384, 9.631, 21.384], [3.135, 1.714, 22.49], [10.085, 7.921, 18.834], [4.775, 3.766, 18.896], [8.384, 8.261, 22.858], [3.052, 7.815, 18.792], [4.884, 8.259, 22.855], [8.386, 3.008, 22.86], [4.884, 4.376, 21.387], [6.635, 5.495, 21.096], [8.385, 4.383, 21.39], [2.462, 6.434, 17.046], [3.29, 1.024, 18.066], [8.194, 6.832, 15.461], [1.387, 8.259, 22.856], [4.886, 9.63, 21.384], [1.059, 1.632, 18.863], [8.354, 0.038, 17.444], [1.386, 5.818, 22.914], [4.833, 9.244, 19.152], [6.629, 2.969, 20.909], [10.161, 9.434, 17.428], [1.223, 5.832, 18.06], [7.173, 5.542, 13.029], [6.626, 9.161, 17.072], [4.68, 4.934, 16.601], [8.69, 10.263, 13.45], [3.673, 0.365, 14.225], [9.274, 6.846, 13.206], [8.255, 6.894, 18.843], [10.262, 6.216, 17.532]]}, "structure_after_r2SCAN": {"cell_angstrom": [10.5, 10.5, 28.0], "elements": "O O Si O Si Si Si O O O O Si O O O O O O O Si O Si O Si O Si Si O O Si O Si O O O O O Si O O Si O Si Si O O Si O O O O Si Si O O O Si O Si O O O O O O O O Si O Si Si O Hf O O Hf O Hf O O Hf O Hf O O O O O Hf Hf O O Hf O O O O Hf O O Hf O O O O O O O Hf Hf O O O O Hf O Hf O Hf Hf O O Hf Hf Hf O O Hf O O Hf O Hf O O O O Hf O Hf O O O O Be O O La O Be La O O", "tags": "011100011011011010010101011011011011110001000101111110110001100010011101221111111222212112211211212112111122122121222221122211212222211122112121111111111", "positions_angstrom": [[1.367, 3.552, 9.112], [2.253, 5.384, 11.171], [6.85, 4.944, 9.569], [6.35, 1.515, 16.634], [2.68, 0.043, 7.317], [1.785, 3.06, 7.616], [7.221, 2.867, 6.001], [4.367, 0.677, 15.452], [8.945, 9.616, 11.002], [1.906, 1.447, 7.549], [6.666, 8.139, 11.203], [5.275, 7.26, 11.296], [5.672, 4.278, 8.704], [0.383, 0.537, 13.846], [4.441, 6.542, 12.483], [3.459, 10.0, 8.663], [3.319, 4.274, 13.234], [0.466, 3.497, 6.691], [2.461, 7.602, 8.643], [1.007, 3.171, 15.963], [6.526, 1.433, 5.6], [2.984, 5.736, 12.627], [8.234, 2.994, 7.353], [7.385, 9.572, 10.676], [9.153, 5.465, 6.623], [6.514, 4.556, 12.011], [6.853, 10.592, 13.208], [6.089, 9.77, 6.834], [6.405, 1.45, 13.938], [5.534, 1.865, 15.236], [8.081, 5.749, 8.942], [10.365, 8.813, 10.84], [0.674, 3.309, 11.711], [5.876, 3.805, 6.214], [2.626, 9.673, 14.079], [10.003, 7.294, 11.09], [5.856, 5.825, 10.624], [1.828, 3.833, 10.692], [10.291, 7.312, 7.936], [7.688, 7.738, 7.412], [4.943, 3.433, 7.525], [8.879, 0.986, 15.706], [8.811, 6.591, 7.744], [9.366, 3.856, 6.471], [3.839, 0.305, 6.17], [4.052, 8.202, 10.743], [5.399, 0.698, 6.566], [3.184, 2.966, 10.956], [9.3, 2.481, 13.473], [7.456, 4.043, 10.77], [2.188, 6.546, 13.754], [-0.037, 3.589, 13.163], [9.384, 1.026, 14.182], [5.242, 8.067, 8.624], [5.454, 3.398, 12.211], [1.026, 3.54, 14.404], [3.756, 8.474, 9.195], [8.5, 3.417, 5.082], [6.584, 8.789, 8.001], [3.652, 1.569, 13.146], [9.841, 5.038, 13.187], [1.533, 9.385, 7.021], [3.312, 3.668, 7.314], [7.314, 9.8, 9.05], [6.201, 9.269, 13.876], [0.505, 9.265, 9.414], [5.182, 1.82, 7.756], [1.071, 9.631, 13.542], [6.616, 0.168, 11.591], [3.889, 2.963, 12.445], [1.046, 8.33, 8.2], [0.919, 9.335, 11.97], [8.052, 9.92, 21.312], [4.554, 0.855, 22.84], [6.732, 4.317, 17.038], [1.182, 0.267, 17.54], [1.135, 9.617, 19.239], [6.179, 8.054, 15.455], [7.988, 9.678, 19.153], [2.613, 9.281, 16.994], [9.826, 3.3, 18.686], [9.8, 5.788, 21.031], [1.048, 4.669, 21.316], [2.802, 0.532, 21.028], [2.8, 5.779, 21.022], [1.028, 7.121, 19.211], [9.802, 0.537, 21.02], [2.316, 3.753, 16.803], [2.334, 7.798, 15.325], [6.302, 7.255, 22.413], [1.05, 0.854, 22.841], [0.49, 8.443, 14.502], [4.663, 0.343, 17.553], [1.047, 3.296, 22.791], [1.085, 1.568, 16.076], [10.166, 3.718, 16.751], [4.547, 3.297, 22.794], [7.991, 5.902, 17.196], [2.8, 3.253, 20.834], [4.327, 7.386, 15.327], [6.472, 3.119, 18.622], [8.049, 6.108, 22.847], [6.131, 6.804, 17.143], [8.272, 1.953, 18.462], [1.052, 4.524, 19.086], [5.439, 1.464, 18.894], [9.8, 8.51, 20.834], [6.301, 8.509, 20.83], [6.093, 8.068, 18.791], [9.802, 7.258, 22.419], [4.551, 6.106, 22.836], [4.396, 6.983, 18.943], [9.802, 3.261, 20.833], [8.138, 4.467, 19.155], [2.802, 7.252, 22.409], [2.801, 8.505, 20.826], [9.803, 2.004, 22.414], [6.303, 0.536, 21.023], [6.302, 2.002, 22.418], [2.599, 3.084, 18.725], [4.939, 3.315, 15.254], [8.052, 0.854, 22.84], [1.051, 9.919, 21.312], [2.802, 2.002, 22.419], [9.781, 8.186, 18.769], [4.459, 4.012, 18.804], [8.051, 8.549, 22.786], [2.738, 8.057, 18.743], [4.55, 8.547, 22.784], [8.053, 3.296, 22.788], [4.551, 4.664, 21.316], [6.302, 5.784, 21.024], [8.052, 4.671, 21.318], [2.161, 6.635, 17.014], [2.984, 1.266, 18.004], [7.904, 7.045, 15.425], [1.053, 8.548, 22.785], [4.552, 9.918, 21.312], [0.743, 1.891, 18.783], [8.046, 0.308, 17.379], [1.053, 6.107, 22.842], [4.507, 9.502, 19.086], [6.296, 3.257, 20.837], [9.854, 9.69, 17.36], [0.912, 6.076, 18.023], [7.024, 5.594, 13.049], [6.332, 9.394, 17.023], [4.406, 5.127, 16.509], [8.443, 10.419, 13.44], [3.461, 0.495, 14.181], [9.057, 6.987, 13.186], [7.952, 7.172, 18.811], [9.952, 6.466, 17.482]]}, "run_times": ["melt and quench of 2 cells with the learned potential PET-MAD, 64 runs (153 atoms): 1,815 to 4,744 s each on 4 vCPUs (AMD EPYC, Intel Xeon).", "r²SCAN relaxation, 127 runs (153 atoms): 96 to 649 s each on 16 vCPUs (AMD EPYC, Intel Xeon).", "HSE06 single point, 4 runs (153 atoms): 370 to 755 s each on 16 vCPUs (AMD EPYC, Intel Xeon)."]}